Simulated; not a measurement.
{"material": "amorphous SiO₂/largely crystalline HfO₂ with an oxide layer of 50% Ce and 50% Te", "family": "dipole layers between amorphous silica and largely crystalline hafnia", "design": {"dopant": "Ce", "codopant": "Te", "share": 50}, "added_cations_1e14_per_cm2": {"Ce": 3.63, "Te": 3.63}, "method": "Learned potentials made this structure. NEP89 quenched the two films, and PET-MAD relaxed them, and then, with every mass set to 25 u, melted the middle of the stack at 5000 K, held it at 3200 K for 4.5 ps, cooled it to 1400 K in 9 ps and then to 100 K, and relaxed it. r²SCAN at 500 eV (PAW, Γ point, dipole correction) then relaxed it for up to 12 steps, towards 0.12 eV/Å. Atoms tagged 0 stayed where the potentials put them, and those tagged 2 moved as one body. The undoped stacks' and crystalline oxides' values were calculated beforehand in the DFT code, with the same PAW files. A threshold shift is the vacuum step of a blank, which is the same stack with a layer of HfO₂, less this stack's.", "check_against_measurements": "This method missed its check: for six elements, differences between mean shifts were 0.32 V off, where 0.25 was allowed and predicting no change gives 0.44. That supports a large change's direction, and not its size. The other quantities are unchecked. No measured shift was compared for Ce. No measured shift was compared for Te.", "limits": "There is no silicon channel, gate metal or fixed charge, and the layer was put at the interface by hand. The potentials have no explicit long-range electrostatics. PET-MAD's energies favour large dipoles more than r²SCAN's do, so it probably exaggerates differences between layers. The slab's free faces can set its gap. The melt's height is fixed by an assumed volume for each oxide, which the added thickness mostly repeats.", "note": "This is one small glass. Its step scatters from glass to glass by 0.6 to 1.2 V, depending on the layer, so only the mean of many is a prediction. A state's shares are as the DFT code divides it among the atoms, and another division would give other shares.", "zero_of_the_shifts": "The blank only adds HfO₂ to HfO₂, which should shift nothing, yet its vacuum step lies 0.26 ± 0.05 V from that of the stack with no layer, for an unknown cause. So the zero of these shifts is unsure by about that much, and those from the blank were mostly more negative than the measured ones.", "threshold_shift_of_all_cells_V": {"mean": -0.607, "standard_error": 0.07, "cells": 121, "mean_from_the_stack_with_no_layer": -0.352}, "r2SCAN": {"vacuum_step_hafnia_less_silica_eV": -0.783, "slab_gap_eV": 1.515, "highest_filled_state_shares": {"Si": 0.01, "O": 0.78, "Hf": 0.01, "Ce": 0.02, "Te": 0.18}, "lowest_empty_state_shares": {"Si": 0.0, "O": 0.03, "Hf": 0.0, "Ce": 0.97, "Te": 0.0}, "threshold_shift_V": -1.049, "largest_force_left_eV_per_angstrom": 0.124, "dopants": {"Ce": {"effective_coordination_number": 4.07, "oxygen_bond_angstrom": 2.178, "share_of_its_oxygens_on_Si": 0.44, "share_of_its_oxygens_on_Hf": 0.44}, "Te": {"effective_coordination_number": 3.1, "oxygen_bond_angstrom": 1.907, "share_of_its_oxygens_on_Si": 0.25, "share_of_its_oxygens_on_Hf": 0.5}}, "Si_O_Si_bridges": 41, "oxygens_on_one_Si": 14, "O_O_bonds": 0}, "structure_from_the_learned_potentials": {"cell_angstrom": [10.5, 10.5, 30.0], "elements": "Si O O O O Si O Si O O O O O O O O Si O O O O Si Si O Si Si Si Si O O O O O O O O O Si O O O Si Si O O O Si O Si Si Si Si O O Si O O O O O O O Si Si O O Si Si O Si O O Hf O O O Hf O O Hf O Hf Hf Hf O O O Hf Hf Hf O O O O O O O O O O O Hf O Hf Hf O O O Hf Hf O Hf O Hf O O O O O Hf Hf O O O O O Hf O O O O Hf Hf O Hf O O O O O O O Hf Hf O O O Ce O Ce O Te Te Ce O O O O Ce O O Te O O O O O Te", "tags": "111110011001101000000000011101110111111111001001100110110110101100000001212111111121211212121212122122221121111111212222212221112212211122221222111111111111111111111111", "positions_angstrom": [[0.036, 7.845, 13.208], [6.1, 4.077, 11.374], [10.102, 9.36, 12.629], [0.84, 6.961, 12.117], [3.899, 10.451, 10.369], [8.188, 0.898, 6.881], [1.486, 5.811, 5.232], [2.569, 9.765, 11.057], [3.21, 5.719, 11.745], [5.612, 6.841, 7.228], [10.018, 4.666, 8.491], [8.306, 3.233, 10.183], [3.305, 6.61, 14.066], [2.063, 1.444, 7.852], [8.774, 9.14, 10.397], [3.98, 1.221, 5.903], [5.26, 0.381, 6.474], [0.76, 6.857, 7.547], [5.217, 0.581, 8.074], [10.128, 4.132, 5.985], [8.543, 2.496, 7.207], [6.962, 6.324, 8.027], [1.515, 7.2, 6.141], [6.756, 0.891, 6.069], [4.861, 9.972, 9.182], [2.083, 6.687, 11.095], [9.579, 2.276, 10.628], [8.798, 9.931, 11.805], [9.312, 0.175, 5.906], [3.438, 3.0, 11.465], [8.377, 5.518, 11.496], [2.659, 8.162, 10.772], [3.102, 7.544, 6.355], [9.652, 4.381, 13.548], [1.49, 2.991, 16.763], [2.429, 10.121, 12.617], [6.255, 9.428, 9.79], [0.437, 3.486, 13.088], [1.403, 10.409, 10.127], [10.32, 1.704, 9.287], [6.76, 5.439, 9.374], [4.857, 0.937, 16.705], [1.259, 4.335, 5.945], [4.125, 8.691, 8.489], [1.544, 5.87, 9.799], [7.865, 5.227, 7.161], [2.407, 1.551, 6.221], [9.191, 7.025, 13.519], [3.176, 5.174, 13.291], [0.943, 5.465, 8.368], [9.067, 4.085, 7.24], [7.726, 9.158, 9.176], [9.014, 1.016, 11.522], [0.387, 9.993, 7.771], [8.632, 5.566, 13.112], [1.748, 4.384, 13.458], [1.448, 0.438, 5.526], [5.735, 1.409, 11.576], [6.043, 8.039, 14.66], [7.754, 7.709, 8.46], [0.142, 3.134, 11.507], [8.077, 10.421, 8.226], [7.442, 4.579, 10.587], [6.747, 9.386, 14.103], [0.643, 8.482, 5.588], [5.111, 9.277, 6.149], [0.287, 9.986, 6.148], [4.492, 8.036, 7.033], [2.027, 2.975, 5.488], [0.948, 0.635, 8.772], [1.867, 4.512, 7.448], [0.582, 2.064, 13.851], [8.474, 9.689, 23.23], [4.202, 1.859, 17.876], [4.594, 9.682, 24.716], [5.824, 8.415, 19.385], [0.362, 1.987, 18.151], [2.526, 9.875, 15.631], [5.582, 5.996, 20.372], [4.124, 6.702, 19.355], [2.422, 6.812, 16.542], [7.787, 7.942, 20.241], [0.64, 0.928, 24.327], [6.299, 4.073, 14.85], [7.359, 0.94, 22.947], [8.186, 6.089, 21.068], [4.828, 9.828, 16.892], [5.891, 0.935, 24.34], [8.311, 0.368, 16.879], [3.232, 6.173, 23.236], [3.157, 10.129, 21.031], [1.785, 9.675, 24.754], [2.882, 6.315, 21.072], [4.594, 6.177, 24.718], [3.191, 4.951, 18.85], [1.786, 6.172, 24.754], [10.267, 0.685, 16.631], [7.039, 6.189, 24.768], [1.789, 2.674, 24.754], [7.884, 4.439, 19.079], [4.644, 4.432, 22.752], [0.642, 7.926, 24.331], [4.64, 0.93, 22.755], [0.641, 4.425, 24.33], [1.308, 0.74, 20.932], [8.252, 9.672, 21.141], [4.597, 2.684, 24.709], [4.87, 7.072, 17.4], [6.816, 3.199, 17.835], [1.03, 7.663, 20.911], [1.918, 1.117, 19.03], [8.172, 0.953, 20.183], [0.804, 8.287, 14.537], [1.992, 4.452, 20.401], [9.887, 0.94, 22.743], [2.693, 2.657, 21.115], [9.891, 7.934, 22.747], [4.644, 7.925, 22.758], [9.844, 9.689, 24.701], [5.891, 4.435, 24.342], [8.477, 6.188, 23.236], [7.815, 9.926, 15.197], [7.362, 7.937, 22.95], [7.04, 2.686, 24.762], [7.037, 9.686, 24.759], [9.791, 7.631, 19.76], [6.748, 4.423, 20.794], [7.744, 6.988, 18.401], [2.113, 0.925, 22.939], [9.845, 6.183, 24.709], [10.14, 1.29, 19.978], [8.475, 2.689, 23.231], [3.23, 9.676, 23.237], [8.132, 9.74, 18.466], [9.566, 5.558, 19.294], [5.627, 3.274, 19.657], [9.889, 4.437, 22.746], [2.118, 7.924, 22.946], [7.362, 4.442, 22.952], [2.114, 4.425, 22.941], [2.046, 7.718, 19.075], [9.847, 2.685, 24.703], [5.893, 7.932, 24.345], [3.23, 2.677, 23.232], [0.062, 6.077, 17.625], [6.458, 1.364, 16.779], [0.593, 9.514, 21.16], [1.058, 0.083, 14.437], [4.263, 4.26, 14.117], [4.362, 1.21, 20.039], [5.327, 10.25, 13.941], [4.943, 2.77, 10.489], [4.739, 1.504, 13.386], [3.86, 8.209, 15.247], [7.485, 9.524, 12.656], [6.352, 2.315, 13.951], [0.421, 3.837, 19.209], [0.445, 5.702, 20.811], [3.238, 3.861, 16.624], [4.15, 1.706, 15.443], [7.97, 2.703, 21.171], [1.017, 7.676, 17.373], [6.238, 0.683, 19.733], [7.72, 3.758, 16.185], [7.214, 5.412, 13.821], [5.313, 4.202, 16.722], [8.492, 1.946, 18.255], [6.441, 8.206, 17.561]]}, "structure_after_r2SCAN": {"cell_angstrom": [10.5, 10.5, 30.0], "elements": "Si O O O O Si O Si O O O O O O O O Si O O O O Si Si O Si Si Si Si O O O O O O O O O Si O O O Si Si O O O Si O Si Si Si Si O O Si O O O O O O O Si Si O O Si Si O Si O O Hf O O O Hf O O Hf O Hf Hf Hf O O O Hf Hf Hf O O O O O O O O O O O Hf O Hf Hf O O O Hf Hf O Hf O Hf O O O O O Hf Hf O O O O O Hf O O O O Hf Hf O Hf O O O O O O O Hf Hf O O O Ce O Ce O Te Te Ce O O O O Ce O O Te O O O O O Te", "tags": "111110011001101000000000011101110111111111001001100110110110101100000001212111111121211212121212122122221121111111212222212221112212211122221222111111111111111111111111", "positions_angstrom": [[0.02, 7.924, 13.182], [6.076, 4.128, 11.36], [10.067, 9.438, 12.613], [0.79, 7.015, 12.088], [3.902, 10.429, 10.378], [8.188, 0.898, 6.881], [1.486, 5.811, 5.232], [2.564, 9.77, 11.065], [3.196, 5.841, 11.803], [5.612, 6.841, 7.228], [10.018, 4.666, 8.491], [8.264, 3.284, 10.134], [3.041, 6.47, 14.278], [2.063, 1.444, 7.852], [8.81, 9.142, 10.359], [3.98, 1.221, 5.903], [5.26, 0.381, 6.474], [0.76, 6.857, 7.547], [5.217, 0.581, 8.074], [10.128, 4.132, 5.985], [8.543, 2.496, 7.207], [6.962, 6.324, 8.027], [1.515, 7.2, 6.141], [6.756, 0.891, 6.069], [4.861, 9.972, 9.182], [2.04, 6.72, 11.083], [9.532, 2.31, 10.559], [8.776, 9.971, 11.742], [9.312, 0.175, 5.906], [3.413, 3.103, 11.09], [8.329, 5.608, 11.471], [2.614, 8.178, 10.713], [3.102, 7.544, 6.355], [9.607, 4.524, 13.499], [1.378, 2.802, 16.56], [2.451, 10.035, 12.647], [6.26, 9.426, 9.78], [0.314, 3.561, 13.008], [1.401, 10.46, 10.155], [10.299, 1.71, 9.246], [6.721, 5.457, 9.363], [4.759, 0.837, 16.511], [1.259, 4.335, 5.945], [4.125, 8.691, 8.489], [1.536, 5.857, 9.806], [7.865, 5.227, 7.161], [2.407, 1.551, 6.221], [9.148, 7.145, 13.494], [3.087, 5.189, 13.298], [0.943, 5.465, 8.368], [9.067, 4.085, 7.24], [7.728, 9.156, 9.167], [8.962, 1.055, 11.452], [0.387, 9.993, 7.771], [8.57, 5.694, 13.086], [1.712, 4.308, 13.334], [1.448, 0.438, 5.526], [5.718, 1.501, 11.397], [5.747, 8.074, 14.298], [7.754, 7.709, 8.46], [0.064, 3.204, 11.431], [8.077, 10.421, 8.226], [7.421, 4.63, 10.584], [6.59, 9.395, 13.911], [0.643, 8.482, 5.588], [5.111, 9.277, 6.149], [0.287, 9.986, 6.148], [4.492, 8.036, 7.033], [2.027, 2.975, 5.488], [0.948, 0.635, 8.772], [1.867, 4.512, 7.448], [0.308, 2.157, 13.794], [8.38, 9.728, 23.112], [4.026, 1.668, 17.708], [4.5, 9.721, 24.598], [5.769, 8.194, 19.084], [0.178, 1.971, 18.045], [2.364, 10.189, 15.542], [5.321, 5.814, 20.22], [3.997, 6.635, 19.147], [2.601, 7.498, 16.657], [7.802, 8.102, 19.944], [0.546, 0.966, 24.208], [6.248, 4.104, 14.739], [7.265, 0.979, 22.828], [8.03, 6.199, 20.853], [4.748, 9.727, 16.511], [5.797, 0.974, 24.222], [8.115, 0.235, 16.796], [3.138, 6.212, 23.117], [3.091, 10.204, 20.909], [1.691, 9.714, 24.636], [2.735, 6.28, 20.947], [4.5, 6.216, 24.599], [2.999, 4.897, 18.669], [1.692, 6.211, 24.636], [10.055, 0.634, 16.506], [6.945, 6.228, 24.65], [1.695, 2.713, 24.635], [7.862, 4.413, 18.93], [4.55, 4.472, 22.634], [0.548, 7.965, 24.213], [4.546, 0.969, 22.636], [0.547, 4.464, 24.212], [1.184, 0.783, 20.821], [8.216, 9.717, 21.021], [4.503, 2.724, 24.591], [4.964, 6.555, 17.278], [6.789, 3.184, 17.695], [0.92, 7.659, 20.871], [1.744, 1.134, 18.9], [8.004, 1.025, 20.135], [0.841, 8.354, 14.486], [1.831, 4.468, 20.26], [9.793, 0.978, 22.625], [2.555, 2.685, 20.978], [9.797, 7.973, 22.629], [4.55, 7.964, 22.64], [9.75, 9.728, 24.583], [5.796, 4.474, 24.224], [8.383, 6.228, 23.117], [7.615, 9.837, 15.092], [7.268, 7.976, 22.832], [6.946, 2.725, 24.644], [6.942, 9.725, 24.641], [9.77, 7.713, 19.573], [6.714, 4.484, 20.633], [7.807, 6.86, 18.142], [2.019, 0.964, 22.82], [9.751, 6.222, 24.59], [9.988, 1.268, 19.878], [8.381, 2.728, 23.113], [3.136, 9.715, 23.119], [8.016, 9.542, 18.31], [9.498, 5.638, 19.023], [5.654, 3.168, 19.498], [9.794, 4.476, 22.628], [2.023, 7.963, 22.827], [7.268, 4.481, 22.833], [2.019, 4.464, 22.822], [2.006, 7.845, 19.107], [9.753, 2.724, 24.585], [5.799, 7.971, 24.226], [3.136, 2.716, 23.114], [0.241, 6.249, 17.5], [6.34, 1.307, 16.703], [0.566, 9.533, 21.091], [0.818, 0.238, 14.458], [4.239, 4.246, 13.97], [4.268, 1.22, 19.928], [5.25, 10.359, 13.678], [5.005, 2.884, 10.293], [4.724, 1.621, 13.19], [3.552, 8.458, 14.824], [7.44, 9.556, 12.535], [6.343, 2.37, 13.807], [0.295, 3.847, 18.973], [0.278, 5.716, 20.611], [3.162, 3.622, 16.525], [4.132, 1.712, 15.264], [7.889, 2.759, 21.078], [1.01, 7.965, 17.443], [6.121, 0.487, 19.728], [7.688, 3.785, 16.053], [7.163, 5.534, 13.812], [5.226, 4.004, 16.572], [8.342, 1.843, 18.156], [6.36, 7.814, 17.281]]}, "run_times": ["melt and quench of 2 cells with the learned potential PET-MAD, 64 runs (168 atoms): 3,313 to 7,117 s each on 4 vCPUs (AMD EPYC).", "r²SCAN relaxation, 127 runs (168 atoms): 425 to 18,325 s each on 16 vCPUs (AMD EPYC, Intel Xeon).", "HSE06 single point, 4 runs (168 atoms): 764 to 3,109 s each on 16 vCPUs (AMD EPYC, Intel Xeon)."]}